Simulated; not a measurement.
{"series": "Crystals in P6_3/mmc with 2 Sn, 2 Zn and 2 X in the primitive cell: Hall coefficients", "what_changes": "the element X, and at times its site or the structure's type", "about": "These values are gathered from the members' own records, and the series may have further members that aren't given here. A pair of members is compared in the methods that have both. The methods disagree on it if two put it in opposite orders, each by more than any stated margin, and it's otherwise too close to tell if one is within that margin. Signs are counted likewise. A percentage is null where the mean size is within the margin. Agreement between methods doesn't show that they're right.", "quantities": [{"quantity": "the mean weak-field Hall coefficient at 295 K, for equal mean free paths, in 1e-10 m³/C", "methods_and_checks": ["Plane-wave PAW DFT, on perfect crystals at zero pressure, some of which may really be disordered, or stable only at another pressure or temperature. The main method is r²SCAN. Every method takes the main one's 0 K lattice. The transport is semiclassical, and the scattering isn't calculated: all states are assumed to have equal paths. The mean is a third of the Hall tensor's trace, and is negative for electrons. Our Hall coefficients missed their lab check, which was fixed beforehand for equal paths. In 15 nonmagnetic compounds at room temperature, two of them silicides and none an aluminide, the main method's differed from the measured ones by a median 59%, with one sign wrong, and 5 of 14 elements' signs were wrong too. For equal times the compounds' differed by 57%, with no sign wrong. With the phonons' own scattering they differed by 39%, with no sign wrong, in the 14 that gave a value. Most of the measurements are of films or were read off figures, and three doubtful ones were left out. Other studies of three of our worst misses, which we looked for only afterwards, differ from those used by up to tenfold and lie nearer to ours, so these figures may overstate our errors up to twofold."], "members": [{"member": "CaZnSn (P6_3/mmc)", "note": "In HSE06 its Fermi surface is small, so a slight shift of its bands or slight doping could change these values greatly. The mean Hall coefficient's sign depends on the scattering: r²SCAN's for equal paths is the opposite of that for equal times, and so may be wrong. In r²SCAN its ρλ differs 3.3-fold between directions, so a polycrystal's Hall coefficient can lie far from this mean.", "r²SCAN": -55.8, "PBEsol": -33.5, "LAK": -53.9, "HSE06": -73.7, "r²SCAN with spin–orbit coupling": -55.5}, {"member": "BaZnSn (P6_3/mmc)", "note": "The mean Hall coefficient's sign depends on the scattering: r²SCAN's for equal paths is the opposite of that for equal times, and so may be wrong. In r²SCAN its bands' parts of the mean Hall coefficient for equal paths nearly cancel, so unequal scattering could change even its sign. In r²SCAN its ρλ differs 2.4-fold between directions, so a polycrystal's Hall coefficient can lie far from this mean.", "r²SCAN": -20.8, "PBEsol": -14.3, "LAK": -23.0, "HSE06": -32.2, "r²SCAN with spin–orbit coupling": -24.8}], "agreement": {"margin": 0.05, "all methods": {"on_each_member's_sign": {"agree": 2, "disagree": 0}, "on_each_pair's_order": {"agree": 1, "disagree": 0}}, "PBEsol against r²SCAN": {"on_each_member's_sign": {"agree": 2, "disagree": 0}, "on_each_pair's_order": {"agree": 1, "disagree": 0}, "mean_difference": 14.4, "mean_absolute_difference_as_percent_of_the_mean_size": 37.6, "mean_absolute_difference_in_changes_between_members_as_percent_of_their_mean_size": 45.1}, "LAK against r²SCAN": {"on_each_member's_sign": {"agree": 2, "disagree": 0}, "on_each_pair's_order": {"agree": 1, "disagree": 0}, "mean_difference": -0.15, "mean_absolute_difference_as_percent_of_the_mean_size": 5.4, "mean_absolute_difference_in_changes_between_members_as_percent_of_their_mean_size": 11.7}, "HSE06 against r²SCAN": {"on_each_member's_sign": {"agree": 2, "disagree": 0}, "on_each_pair's_order": {"agree": 1, "disagree": 0}, "mean_difference": -14.7, "mean_absolute_difference_as_percent_of_the_mean_size": 38.3, "mean_absolute_difference_in_changes_between_members_as_percent_of_their_mean_size": 18.6}, "r²SCAN with spin–orbit coupling against r²SCAN": {"on_each_member's_sign": {"agree": 2, "disagree": 0}, "on_each_pair's_order": {"agree": 1, "disagree": 0}, "mean_difference": -1.85, "mean_absolute_difference_as_percent_of_the_mean_size": 5.6, "mean_absolute_difference_in_changes_between_members_as_percent_of_their_mean_size": 12.3}}}, {"quantity": "the mean weak-field Hall coefficient at 295 K, for equal relaxation times, in 1e-10 m³/C", "methods_and_checks": ["Plane-wave PAW DFT, on perfect crystals at zero pressure, some of which may really be disordered, or stable only at another pressure or temperature. The main method is r²SCAN. Every method takes the main one's 0 K lattice. The transport is semiclassical, and the scattering isn't calculated: all states are assumed to have equal times. The mean is a third of the Hall tensor's trace, and is negative for electrons. Our Hall coefficients missed their lab check, which was fixed beforehand for equal paths. In 15 nonmagnetic compounds at room temperature, two of them silicides and none an aluminide, the main method's differed from the measured ones by a median 59%, with one sign wrong, and 5 of 14 elements' signs were wrong too. For equal times the compounds' differed by 57%, with no sign wrong. With the phonons' own scattering they differed by 39%, with no sign wrong, in the 14 that gave a value. Most of the measurements are of films or were read off figures, and three doubtful ones were left out. Other studies of three of our worst misses, which we looked for only afterwards, differ from those used by up to tenfold and lie nearer to ours, so these figures may overstate our errors up to twofold."], "members": [{"member": "CaZnSn (P6_3/mmc)", "note": "In HSE06 its Fermi surface is small, so a slight shift of its bands or slight doping could change these values greatly. The mean Hall coefficient's sign depends on the scattering: r²SCAN's for equal paths is the opposite of that for equal times, and so may be wrong. In r²SCAN its ρλ differs 3.3-fold between directions, so a polycrystal's Hall coefficient can lie far from this mean.", "r²SCAN": 97.3, "PBEsol": 31.5, "LAK": 93.1, "HSE06": 138.0, "r²SCAN with spin–orbit coupling": 77.0}, {"member": "BaZnSn (P6_3/mmc)", "note": "The mean Hall coefficient's sign depends on the scattering: r²SCAN's for equal paths is the opposite of that for equal times, and so may be wrong. In r²SCAN its bands' parts of the mean Hall coefficient for equal paths nearly cancel, so unequal scattering could change even its sign. In r²SCAN its ρλ differs 2.4-fold between directions, so a polycrystal's Hall coefficient can lie far from this mean.", "r²SCAN": 73.2, "PBEsol": 42.0, "LAK": 82.6, "HSE06": 142.0, "r²SCAN with spin–orbit coupling": 55.9}], "agreement": {"margin": 0.05, "all methods": {"on_each_member's_sign": {"agree": 2, "disagree": 0}, "on_each_pair's_order": {"agree": 0, "disagree": 1}}, "PBEsol against r²SCAN": {"on_each_member's_sign": {"agree": 2, "disagree": 0}, "on_each_pair's_order": {"agree": 0, "disagree": 1}, "mean_difference": -48.5, "mean_absolute_difference_as_percent_of_the_mean_size": 56.9, "mean_absolute_difference_in_changes_between_members_as_percent_of_their_mean_size": 143.6}, "LAK against r²SCAN": {"on_each_member's_sign": {"agree": 2, "disagree": 0}, "on_each_pair's_order": {"agree": 1, "disagree": 0}, "mean_difference": 2.6, "mean_absolute_difference_as_percent_of_the_mean_size": 8.0, "mean_absolute_difference_in_changes_between_members_as_percent_of_their_mean_size": 56.4}, "HSE06 against r²SCAN": {"on_each_member's_sign": {"agree": 2, "disagree": 0}, "on_each_pair's_order": {"agree": 0, "disagree": 1}, "mean_difference": 54.8, "mean_absolute_difference_as_percent_of_the_mean_size": 64.2, "mean_absolute_difference_in_changes_between_members_as_percent_of_their_mean_size": 116.6}, "r²SCAN with spin–orbit coupling against r²SCAN": {"on_each_member's_sign": {"agree": 2, "disagree": 0}, "on_each_pair's_order": {"agree": 1, "disagree": 0}, "mean_difference": -18.8, "mean_absolute_difference_as_percent_of_the_mean_size": 22.1, "mean_absolute_difference_in_changes_between_members_as_percent_of_their_mean_size": 12.4}}}, {"quantity": "the transverse magnetoresistance at 295 K, in 10 T and for a path of 10 nm, in %", "methods_and_checks": ["Plane-wave PAW DFT, on perfect crystals at zero pressure, some of which may really be disordered, or stable only at another pressure or temperature. The main method is r²SCAN. Every method takes the main one's 0 K lattice. The transport is semiclassical, and the scattering isn't calculated: all states are assumed to have equal paths. It's a mean over three axes at right angles, and has no lab check."], "members": [{"member": "CaZnSn (P6_3/mmc)", "note": "In HSE06 its Fermi surface is small, so a slight shift of its bands or slight doping could change these values greatly.", "r²SCAN": 3.9, "PBEsol": 3.4, "LAK": 4.0, "HSE06": 3.7, "r²SCAN with spin–orbit coupling": 3.7}, {"member": "BaZnSn (P6_3/mmc)", "note": "In r²SCAN the program warned that the magnetoresistance hadn't converged for some directions of the field.", "r²SCAN": 1.6, "PBEsol": 1.7, "LAK": 1.5, "HSE06": 1.9, "r²SCAN with spin–orbit coupling": 1.9}], "agreement": {"margin": 0.01, "all methods": {"on_each_member's_sign": {"agree": 2, "disagree": 0}, "on_each_pair's_order": {"agree": 1, "disagree": 0}}, "PBEsol against r²SCAN": {"on_each_member's_sign": {"agree": 2, "disagree": 0}, "on_each_pair's_order": {"agree": 1, "disagree": 0}, "mean_difference": -0.2, "mean_absolute_difference_as_percent_of_the_mean_size": 10.9, "mean_absolute_difference_in_changes_between_members_as_percent_of_their_mean_size": 26.1}, "LAK against r²SCAN": {"on_each_member's_sign": {"agree": 2, "disagree": 0}, "on_each_pair's_order": {"agree": 1, "disagree": 0}, "mean_difference": 0.0, "mean_absolute_difference_as_percent_of_the_mean_size": 3.6, "mean_absolute_difference_in_changes_between_members_as_percent_of_their_mean_size": 8.7}, "HSE06 against r²SCAN": {"on_each_member's_sign": {"agree": 2, "disagree": 0}, "on_each_pair's_order": {"agree": 1, "disagree": 0}, "mean_difference": 0.05, "mean_absolute_difference_as_percent_of_the_mean_size": 9.1, "mean_absolute_difference_in_changes_between_members_as_percent_of_their_mean_size": 21.7}, "r²SCAN with spin–orbit coupling against r²SCAN": {"on_each_member's_sign": {"agree": 2, "disagree": 0}, "on_each_pair's_order": {"agree": 1, "disagree": 0}, "mean_difference": 0.05, "mean_absolute_difference_as_percent_of_the_mean_size": 9.1, "mean_absolute_difference_in_changes_between_members_as_percent_of_their_mean_size": 21.7}}}]}